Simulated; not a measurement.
{"formula": "Cu3TaS4", "space_group": "P-43m", "property": "point defect", "of": {"defect": "interstitial H"}, "method": {"name": "HSE06 supercell at one k-point, with the atoms held where r²SCAN left them after a search in PBEsol, and corrected for its size", "program": "VASP 6.6.1, with our DFT code for the band gap and the permittivities, and pydefect 0.10.1 for the correction", "known_error": "Hydrogen's levels were 0.09 eV from measured ones on average in eight semiconductors."}, "notes": ["Charges from +1 to −1 were calculated, in a supercell of 48 atoms whose images lie 9.5 Å apart. There, at one mean-value k-point, away from Γ, VASP relaxed ten defect structures with PBEsol, and then, with r²SCAN, the best at each charge that the defect held. A relaxation stops, often at its first step in the second functional, once it is predicted to gain under 4 meV more in the first or 8 meV in the second, and that gain is counted. One that runs out of steps may have up to 50 meV left. The size correction (after Kumagai and Oba) uses a static permittivity of 6.1.", "Only its likeliest places were calculated, so a lower one may have been missed. Only the nearest neighbours are listed, so longer bonds may be left out.", "The remaining notes are on the crystal's structure and ground state.", "r²SCAN puts Cu's and Ag's filled d levels too high, so such a compound's gap is typically 0.6 to 1.1 eV too narrow, and can close."], "caution": "Some of these results are doubtful; see the notes after them.", "structure": {"cell": {"a": 5.493}, "sites": [["Cu", "3c", 0, 0.5, 0.5], ["Ta", "1b", 0.5, 0.5, 0.5], ["S", "4e", 0.2576, 0.2576, 0.2576]], "relaxed_in": "r²SCAN", "starting_structure": "a calculated one from the Materials Project"}, "values": {"host_band_gap_eV": 2.92, "stable_charges": [1, 0, -1], "transition_levels": [{"charges": "+1/0", "above_valence_band_eV": 1.54, "below_conduction_band_eV": 1.38}, {"charges": "0/-1", "above_valence_band_eV": 1.6, "below_conduction_band_eV": 1.32}]}, "ground_state": {"method": "r²SCAN", "program": "our DFT code", "energy_above_hull_meV_per_atom": 0, "magnetic_order": "none"}, "notes_on_the_results": {"notes": ["VASP then ran HSE06 on three of the defect's structures and on the perfect cell, with the atoms held. Those are the states that were stable in r²SCAN or might become so, and the hybrid hasn't tested any other charge. The valence-band top is the perfect cell's highest level, moved by r²SCAN's step from its k-point to the true top, and the gap of 2.9 eV is HSE06's by our DFT code. These values leave out spin–orbit coupling, which narrows the ground state's gap by 0.05 eV.", "As the Fermi level rises through the gap, the defect's charge goes from +1 to 0, then −1. (+1/0) lies 1.54 eV above the valence-band top and 1.38 eV below the conduction-band bottom. (0/−1) lies 1.60 eV above the valence-band top and 1.32 eV below the conduction-band bottom.", "Counting from the valence-band top, the study from r²SCAN's energies, in the same gap, has (+1/0) at 1.42 eV; (0/−1) at 1.77 eV.", "At a charge of +1, it has 1 S at 1.35 Å. At a charge of 0, with one unpaired electron and 65% of the atoms' spin on one Cu, one H and two S, it has 1 Cu at 1.63 Å and 1 Ta at 1.98 Å. At a charge of −1, it has 1 Ta at 1.79 Å and 1 Cu at 2.14 Å.", "The charge 0 is stable by only 0.03 eV, which is within this method's error, so it may not be stable at all. HSE06 often makes so wide a gap too narrow, by a few tenths of an eV or, in the widest, by over 2 eV, so levels may lie further from one edge or both than is given, and one just inside the true gap may be missed."]}, "run_times": {"this_property": ["Our DFT code, r²SCAN single point (8 atoms, 54 k-points): 5 s on 4 vCPUs (AMD EPYC 9R45).", "Our DFT code, HSE06 single point with band energies (8 atoms, 54 k-points, bands at 4 k-points): 18 s on 16 vCPUs (AMD EPYC).", "Our DFT code, r²SCAN single point with band energies (8 atoms, 108 k-points, bands at 4 k-points): 3 s on 4 vCPUs (AMD EPYC).", "Our DFT code, r²SCAN DFPT Γ-point phonons, permittivity and Born charges with their ground state (8 atoms, 5×5×5 k-mesh, further k-points of its own for the field's response): 19 s on 16 vCPUs (AMD EPYC).", "pydefect, finite-size charge corrections, 12 runs: 2 to 3 s each on 4 vCPUs, summing to 25 s.", "Its runs, timed or not, include those on the perfect crystal, and the semilocal search for the defect's structures."]}}